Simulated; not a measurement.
{"formula": "Tb5Br8", "space_group": "C2/m", "property": "orbital make-up of the electronic states", "method": {"name": "r²SCAN+rVV10, with Löwdin's projections of the states", "program": "our DFT code", "known_error": "In our tests on 61 crystals, our DFT code and VASP agreed within 0.05 eV on a centre and 1 point on a share nine times in ten, but another choice of orbitals often changes a share by 10 to 60% of itself, and typically moves a centre by 0.1 eV, or by 0.3 for an early metal's d and 0.7 for a metal's p."}, "notes": ["Our DFT code projects the states on free atoms' orbitals, made orthogonal by Löwdin's method, and our own script averages over energy, so counts and shares are approximate.", "The remaining notes are on the crystal's structure and ground state.", "Tb is calculated as trivalent, with its 4f electrons held in the core, so their moment and levels are left out. Its PAW file is pslibrary's, regenerated with an added f projector that was set by agreement with VASP.", "Without a U, r²SCAN+rVV10 can turn an insulating oxide or halide with moments into a metal.", "r²SCAN+rVV10 can give a metal moments that are too large, or that the real one lacks, and can choose the wrong order."], "caution": "The crystal's structure or ground state is in some doubt; see the notes after the results.", "structure": {"cell": {"a": 19.773, "b": 3.87, "c": 13.875, "beta": 132.05}, "sites": [["Tb", "2a", 0, 0, 0], ["Tb", "4i", 0.149, 0, 0.662], ["Tb", "4i", 0.4835, 0, 0.6248], ["Br", "4i", 0.0381, 0, 0.2356], ["Br", "4i", 0.2901, 0, 0.4214], ["Br", "4i", 0.3251, 0, 0.1599], ["Br", "4i", 0.3613, 0, 0.8978]], "relaxed_in": "r²SCAN+rVV10", "starting_structure": "a calculated one from the Materials Project"}, "values": {"filled_shells": null, "shares_at_the_fermi_level_percent": null}, "ground_state": {"method": "r²SCAN+rVV10", "program": "our DFT code", "energy_above_hull_meV_per_atom": 61, "magnetic_order_without_4f_moments": "ferrimagnetic", "kind_of_order_is_decided_in_this_method": false}, "notes_on_the_results": {"notes": ["A run for this analysis departs from the ground state's: a moment differs by 0.30 μB. So one of the two isn't converged, or they are in different states. For that reason its figures, which follow, don't count as the crystal's values. Filled states per atom, of the shells that this analysis covers, with their centre, and in brackets their mean energies around the 10% and the 90% mark: Tb 5d, 1.9 electrons at −2.85 eV (−6.28 to −0.39); Br 4p, 5.3 electrons at −5.38 eV (−6.48 to −4.41). Energies are from the Fermi level, and states are counted down to −17 eV. A shell may have gaps between its marks, and a little weight in a distant band can pull either one far out. The d shell of Tb is wide enough to take in part of its neighbours' states, so its count can be too high.", "A run for this analysis departs from the ground state's: a moment differs by 0.30 μB. So one of the two isn't converged, or they are in different states. For that reason its figures, which follow, don't count as the crystal's values. States at the Fermi level, per eV and per atom of each element: Tb 5d 0.716 and Br 4p 0.035. So the states there are 87% Tb 5d, 7% Br 4p and 6% in other orbitals. The d shell of Tb is wide enough to take in part of its neighbours' states, so its share can be too high. All the states, of both spins, per eV and atom: 0.317 at the Fermi level. Below it they average 0.220 over 0.3 eV and 0.285 over 1.5 eV, and above it 0.436 and 0.537. Within 1.5 eV of the Fermi level, and averaged over about 0.1 eV, that density is highest (0.93) at +1.15 eV. It is lowest (0.071) at −1.10 eV.", "The remaining notes are on the crystal's structure and ground state.", "The magnetic order is undecided, since the lowest states are too close to rank with confidence.", "In its magnetic order, a distortion shifts atoms by up to 0.01 Å, which is averaged out in the structure that is given."]}, "run_times": {"this_property": ["Our DFT code, r²SCAN+rVV10 single point with density of states (26 atoms, 243 k-points, 1,156-point k-mesh for the density of states, spin-polarised): 17 min on 16 vCPUs (AMD EPYC).", "Our DFT code, r²SCAN+rVV10 single point with density of states (26 atoms, 588 k-points, 1,156-point k-mesh for the density of states, spin-polarised): 11 min on 32 vCPUs (AMD EPYC).", "Together these used 10 vCPU-hours."]}}